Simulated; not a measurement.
{"formula": "NH4Fe(SO4)2·2H2O", "space_group": "P1", "property": "refractive index and optical absorption", "method": {"name": "r²SCAN+U+rVV10 by independent particles, moved to HSE06's gap, without excitons, local fields, phonons or spin–orbit coupling", "program": "dft", "known_error": "We have no test on magnets, and in our tests on 54 other crystals with direct gaps over 1.2 eV, it missed the refractive index measured below the gap by 3% on average."}, "notes": ["In a magnet one shift for all transitions is crude, and those within an ion's own shell, which colour many such crystals, are missing. Local fields would lower the index and the absorption most for light polarised perpendicular to its chains.", "The onsets share the error of HSE06's gap. In our tests on 44 magnetic insulators of 3d metals, HSE06 missed the measured gap, mostly an edge of absorption, by 0.7 eV on average, and was usually too wide.", "Coordinates of k are in the reciprocal axes of the conventional cell.", "The remaining notes are on the crystal's structure and ground state.", "In our tests on oxides, the gap in r²SCAN with a U missed measured ones by 0.5 eV on average, and was about as often too wide as too narrow.", "r²SCAN+U+rVV10 can choose the wrong magnetic order, or give one to a crystal that really has none."], "caution": "The crystal's structure or ground state is in some doubt; see the notes after the results.", "structure": {"cell": {"a": 4.499, "b": 5.584, "c": 8.531, "alpha": 100.54, "beta": 97.92, "gamma": 97.21}, "sites": [["N", "1a", 0.0251, -0.0022, -0.0034], ["H", "1a", 0.0511, 0.6465, 0.6637], ["H", "1a", 0.1041, 0.1714, 0.0645], ["H", "1a", 0.2001, 0.8971, 0.0027], ["H", "1a", 0.3751, 0.6919, 0.6046], ["H", "1a", 0.6422, 0.3025, 0.3947], ["H", "1a", 0.8491, 0.9144, 0.0423], ["H", "1a", 0.9556, 0.0106, 0.8794], ["H", "1a", 0.9574, 0.3472, 0.328], ["Fe", "1a", 0.0098, 0.9972, 0.4948], ["S", "1a", 0.4038, 0.7022, 0.2594], ["S", "1a", 0.61, 0.2925, 0.7298], ["O", "1a", 0.1916, 0.7609, 0.6203], ["O", "1a", 0.2094, 0.895, 0.3061], ["O", "1a", 0.2277, 0.4554, 0.2374], ["O", "1a", 0.3652, 0.265, 0.5833], ["O", "1a", 0.5202, 0.7458, 0.1154], ["O", "1a", 0.4875, 0.2455, 0.8699], ["O", "1a", 0.6543, 0.726, 0.4011], ["O", "1a", 0.7848, 0.5389, 0.7507], ["O", "1a", 0.8079, 0.0983, 0.6833], ["O", "1a", 0.8185, 0.2294, 0.3687]], "relaxed_in": "r²SCAN+U+rVV10 (U = 2.5 eV on Fe)", "starting_structure": "a calculated one from the Materials Project"}, "values": {"refractive_index_at_long_wavelengths": 1.65, "electronic_permittivity": 2.71, "refractive_index_at_589_nm": 1.68, "refractive_index_at_589_nm_by_polarisation": {"at 37° from b": 1.62, "at 53° from b": 1.69, "at 37° from a": 1.72}, "birefringence_at_long_wavelengths": 0.082, "birefringence_at_589_nm": 0.1, "abbe_number": 25, "onset_of_direct_absorption_at_1_per_μm_eV": 3.64, "onset_above_band_gap_eV": 0.25, "onset_of_direct_absorption_at_10_per_μm_eV": 3.87, "direct_absorption_at_589_nm_per_μm": 0, "efficiency_of_an_ideal_solar_cell_0.5_μm_thick_by_direct_absorption_percent": 0.8}, "ground_state": {"method": "r²SCAN+U+rVV10", "program": "dft", "energy_above_hull_meV_per_atom": 8, "magnetic_order": "ferromagnetic", "kind_of_order_is_decided_in_this_method": false}, "notes_on_the_results": {"notes": ["Every transition is moved up by 1.03 eV, which makes the least direct gap 3.57 eV, as in HSE06. The band gap in HSE06 is 3.39 eV, and without a phonon or the flip of a spin nothing is absorbed between the two.", "The transition across r²SCAN+U+rVV10's least direct gap, at the zone-boundary point k = (0, 0.5, −0.5), is forbidden or nearly so: its Kane energy 2|p|²/m is under 0.01 eV. No transition at that point up to 3.0 eV higher has a mean Kane energy of 1 eV.", "Some polarisation reaches 1 per μm at 3.58 eV, and at 3.77 eV all of them do, a spread of 0.19 eV. The first polarisation lies at 52° from c and the last at 44° from c, 72° apart.", "Up to 11 eV, the mean ε₂, smoothed by 0.1 eV, has 5 peaks, of which the lowest in energy and the most prominent are 1.0 at 4.0 eV, 1.8 at 5.0 eV, 0.73 at 6.2 eV and 0.63 at 6.7 eV.", "The remaining notes are on the crystal's structure and ground state.", "The magnetic order is undecided, since the lowest states are too close to rank with confidence.", "The gap depends on the order: in r²SCAN+U+rVV10 and on the same k-points, another state, with opposed spins and no net moment, has a gap that is 0.06 eV wider."]}, "run_times": {"this_property": ["HSE06 single point with band energies (22 atoms, 36 k-points, bands at 6 k-points, spin-polarised): 2.1 min on 16 vCPUs (Intel Xeon).", "r²SCAN+U+rVV10 single point with independent-particle optics (22 atoms, 224 k-points, 112-point k-mesh for the optics, 110 bands, k·p interpolation between the k-points, spin-polarised): 65 s on 16 vCPUs (AMD EPYC).", "r²SCAN+U+rVV10 single point with independent-particle optics (22 atoms, 224 k-points, 1 k-point for the optics, 36 empty bands, spin-polarised): 2.2 min on 16 vCPUs (Intel Xeon).", "Together these used 87 vCPU-minutes."]}}